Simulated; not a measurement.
{"material": "amorphous SiO₂/largely crystalline HfO₂ with an oxide layer of 75% Eu and 25% U", "family": "dipole layers between amorphous silica and largely crystalline hafnia", "design": {"dopant": "Eu", "codopant": "U", "share": 25}, "added_cations_1e14_per_cm2": {"Eu": 5.44, "U": 1.81}, "method": "Learned potentials made this structure. NEP89 quenched the two films, and PET-MAD relaxed them, and then, with every mass set to 25 u, melted the middle of the stack at 5000 K, held it at 3200 K for 4.5 ps, cooled it to 1400 K in 9 ps and then to 100 K, and relaxed it. r²SCAN in VASP at 420 eV (PAW, Γ point, dipole correction) then relaxed it for up to 12 steps, towards 0.12 eV/Å. Atoms tagged 0 stayed where the potentials put them, and those tagged 2 moved as one body. A threshold shift is the vacuum step of a blank, which is the same stack with a layer of HfO₂, less this stack's. The learned potential is poor for open 4f shells, so it melted Y in place of Eu, and only the DFT relaxation tells the two apart. There Eu is trivalent, with its 4f electrons held in the core, so their levels are left out of the gap. Our DFT code has no PAW file of Eu, Gd or Yb with 4f in the core, so VASP calculated these cells. The undoped ones are our DFT code's.", "check_against_measurements": "This method missed its check: for six elements, differences between mean shifts were 0.32 V off, where 0.25 was allowed and predicting no change gives 0.44. That supports a large change's direction, and not its size. The other quantities are unchecked. No measured shift was compared for Eu. No measured shift was compared for U.", "limits": "There is no silicon channel, gate metal or fixed charge, and the layer was put at the interface by hand. The potentials have no explicit long-range electrostatics. PET-MAD's energies favour large dipoles more than r²SCAN's do, so it probably exaggerates differences between layers. The slab's free faces can set its gap. The melt's height is fixed by an assumed volume for each oxide, which the added thickness mostly repeats.", "note": "This is one small glass. Its step scatters from glass to glass by 0.6 to 1.2 V, depending on the layer, so only the mean of many is a prediction. A state's shares are of its weight inside VASP's PAW spheres, and another division would give other shares.", "zero_of_the_shifts": "The blank only adds HfO₂ to HfO₂, which should shift nothing, yet its vacuum step lies 0.26 ± 0.05 V from that of the stack with no layer, for an unknown cause. So the zero of these shifts is unsure by about that much, and those from the blank were mostly more negative than the measured ones.", "threshold_shift_of_all_cells_V": {"mean": -0.337, "standard_error": 0.071, "cells": 123, "mean_from_the_stack_with_no_layer": -0.099}, "r2SCAN": {"vacuum_step_hafnia_less_silica_eV": 0.272, "slab_gap_eV": 0.465, "highest_filled_state_shares": {"Si": 0.0, "O": 0.93, "Hf": 0.07, "Eu": 0.0, "U": 0.0}, "lowest_empty_state_shares": {"Si": 0.0, "O": 0.02, "Hf": 0.0, "Eu": 0.0, "U": 0.98}, "threshold_shift_V": -1.538, "largest_force_left_eV_per_angstrom": 0.116, "dopants": {"Eu": {"effective_coordination_number": 6.05, "oxygen_bond_angstrom": 2.354, "share_of_its_oxygens_on_Si": 0.39, "share_of_its_oxygens_on_Hf": 0.57}, "U": {"effective_coordination_number": 4.63, "oxygen_bond_angstrom": 2.04, "share_of_its_oxygens_on_Si": 0.2, "share_of_its_oxygens_on_Hf": 0.4}}, "Si_O_Si_bridges": 40, "oxygens_on_one_Si": 15, "O_O_bonds": 0}, "structure_from_the_learned_potentials": {"cell_angstrom": [10.5, 10.5, 30.0], "elements": "Si O Si O O O O O O Si O O Si O O O Si O O O Si O O O Si O O O O O Si O Si Si Si Si Si Si O O O O O Si Si O O O Si O O Si O Si Si O O Si O Si O O O O Si O O O O O Si O O O O Hf O O O O Hf O O Hf O Hf Hf O O O O O Hf O Hf O Hf O Hf Hf Hf O Hf O Hf O Hf O Hf O O Hf O O Hf O Hf O O O O O O Hf Hf Hf Hf O O O O Hf O O O O O O O O O Hf O O O O Eu Eu O Eu Eu O O Eu O O O O O U O O O U O Eu O", "tags": "11010110011110111000000011111010111100011100100100101001100110111001000112222112122212121111211211121212221122211211221112111221122222221111221211111111111111111111111", "positions_angstrom": [[2.255, 8.05, 11.932], [1.326, 4.478, 12.322], [9.562, 9.841, 6.741], [7.454, 7.491, 10.879], [8.583, 8.67, 6.133], [0.586, 10.385, 14.587], [0.67, 8.347, 11.942], [3.155, 3.699, 8.296], [9.185, 4.072, 6.037], [3.904, 5.666, 11.692], [3.97, 4.398, 12.706], [1.229, 10.088, 10.027], [7.936, 8.559, 9.799], [2.905, 9.26, 8.029], [3.86, 10.37, 10.354], [5.745, 3.129, 10.346], [2.695, 9.498, 9.609], [1.441, 1.63, 7.732], [7.373, 2.01, 6.216], [2.531, 6.176, 7.746], [7.741, 3.559, 6.668], [5.068, 5.57, 8.026], [2.299, 7.861, 5.806], [6.284, 1.317, 8.488], [0.494, 3.628, 11.257], [1.363, 2.975, 10.06], [9.561, 8.593, 9.795], [9.472, 0.804, 16.392], [7.312, 1.12, 12.648], [8.574, 0.166, 7.758], [5.825, 0.181, 17.419], [7.752, 3.458, 8.323], [4.327, 10.052, 11.896], [6.832, 2.578, 9.363], [8.703, 3.376, 11.534], [8.094, 0.583, 11.38], [7.122, 0.737, 7.231], [2.515, 6.272, 6.129], [0.587, 4.054, 7.752], [10.037, 2.576, 12.111], [5.922, 3.198, 14.774], [3.428, 5.422, 10.182], [2.121, 0.061, 5.828], [1.067, 1.28, 6.163], [6.349, 7.569, 12.038], [4.037, 5.784, 5.652], [10.129, 0.573, 5.829], [2.766, 8.057, 10.386], [3.575, 5.255, 8.581], [0.416, 9.106, 7.253], [9.649, 4.402, 10.651], [7.108, 8.424, 6.832], [7.426, 10.036, 10.317], [5.492, 5.781, 6.466], [1.964, 9.177, 6.703], [9.587, 10.475, 11.614], [4.491, 0.819, 12.852], [1.657, 3.068, 8.468], [7.347, 8.009, 8.392], [1.932, 9.804, 17.303], [7.104, 7.396, 13.425], [6.373, 9.893, 6.673], [2.118, 2.818, 14.524], [9.497, 2.988, 15.003], [0.003, 9.389, 10.848], [0.985, 2.749, 5.454], [1.237, 5.369, 5.581], [8.139, 2.071, 10.433], [6.233, 7.219, 6.2], [6.572, 4.59, 6.14], [0.334, 4.105, 6.151], [8.499, 7.837, 16.362], [9.262, 4.056, 18.711], [2.326, 8.136, 22.726], [0.562, 3.203, 24.541], [4.074, 7.023, 23.012], [5.82, 5.616, 22.526], [2.346, 9.622, 18.858], [0.423, 9.126, 17.344], [7.579, 0.396, 24.477], [2.211, 0.423, 20.444], [4.07, 3.207, 24.539], [0.569, 0.394, 24.483], [4.068, 1.772, 23.014], [3.047, 9.271, 12.683], [0.574, 7.02, 23.019], [9.292, 5.422, 20.367], [7.566, 3.206, 24.536], [3.76, 4.326, 19.981], [0.739, 5.526, 15.102], [8.923, 9.143, 19.41], [9.549, 6.628, 18.73], [9.317, 4.356, 24.114], [0.696, 3.236, 17.048], [5.768, 5.335, 20.321], [2.313, 0.36, 22.529], [9.36, 0.251, 20.443], [4.156, 6.692, 20.924], [7.742, 2.682, 19.087], [2.316, 4.355, 24.114], [0.463, 8.096, 19.252], [5.818, 2.887, 22.719], [9.68, 9.526, 15.687], [4.067, 5.647, 24.48], [0.564, 1.769, 23.012], [4.081, 8.455, 24.54], [0.553, 1.778, 15.49], [0.58, 1.608, 20.889], [5.819, 4.357, 24.108], [7.574, 8.456, 24.538], [5.825, 8.14, 22.717], [2.411, 5.762, 20.385], [7.515, 6.741, 20.673], [9.317, 5.616, 22.533], [0.508, 2.874, 19.024], [4.726, 0.608, 18.498], [9.327, 9.608, 24.11], [9.328, 8.137, 22.725], [7.611, 4.24, 20.563], [4.241, 3.122, 17.04], [6.074, 9.028, 17.462], [0.579, 8.452, 24.546], [2.109, 6.893, 18.757], [4.178, 2.447, 19.122], [6.851, 8.214, 15.172], [7.57, 1.772, 23.008], [5.827, 9.605, 24.109], [9.534, 1.523, 18.9], [0.516, 6.858, 20.914], [5.822, 0.363, 22.526], [7.565, 5.648, 24.486], [7.574, 7.023, 23.013], [4.071, 0.396, 24.482], [2.316, 2.884, 22.729], [9.323, 0.362, 22.522], [2.311, 5.611, 22.53], [0.748, 4.421, 20.265], [2.118, 0.722, 16.56], [4.884, 8.423, 15.087], [5.679, 6.262, 18.52], [0.568, 5.644, 24.491], [2.326, 9.605, 24.114], [3.913, 1.516, 20.903], [9.316, 2.89, 22.72], [5.426, 0.559, 15.877], [5.529, 8.982, 11.957], [7.606, 1.672, 15.359], [5.662, 2.809, 12.558], [7.113, 1.142, 17.694], [9.579, 4.591, 16.471], [3.656, 10.282, 14.885], [3.638, 5.488, 15.724], [0.616, 9.58, 20.65], [7.58, 7.712, 18.555], [2.793, 6.635, 12.535], [7.537, 3.664, 16.834], [7.73, 1.496, 20.757], [7.537, 3.914, 12.403], [2.799, 8.819, 16.379], [2.265, 4.769, 14.216], [2.24, 1.878, 18.969], [5.31, 6.391, 11.707], [6.291, 6.139, 15.968], [5.573, 4.372, 16.472], [7.872, 9.907, 14.836], [4.219, 7.364, 16.988], [5.893, 3.548, 18.967]]}, "structure_after_r2SCAN": {"cell_angstrom": [10.5, 10.5, 30.0], "elements": "Si O Si O O O O O O Si O O Si O O O Si O O O Si O O O Si O O O O O Si O Si Si Si Si Si Si O O O O O Si Si O O O Si O O Si O Si Si O O Si O Si O O O O Si O O O O O Si O O O O Hf O O O O Hf O O Hf O Hf Hf O O O O O Hf O Hf O Hf O Hf Hf Hf O Hf O Hf O Hf O Hf O O Hf O O Hf O Hf O O O O O O Hf Hf Hf Hf O O O O Hf O O O O O O O O O Hf O O O O Eu Eu O Eu Eu O O Eu O O O O O U O O O U O Eu O", "tags": "11010110011110111000000011111010111100011100100100101001100110111001000112222112122212121111211211121212221122211211221112111221122222221111221211111111111111111111111", "positions_angstrom": [[2.245, 7.909, 11.872], [1.307, 4.366, 12.379], [9.562, 9.841, 6.741], [7.502, 7.399, 10.871], [8.583, 8.67, 6.133], [0.509, 10.023, 14.486], [0.662, 8.209, 11.876], [3.155, 3.699, 8.296], [9.185, 4.072, 6.037], [3.898, 5.552, 11.678], [3.948, 4.278, 12.691], [1.269, 10.027, 10.05], [7.948, 8.497, 9.807], [2.905, 9.26, 8.029], [3.943, 10.223, 10.328], [5.752, 3.149, 10.335], [2.72, 9.42, 9.61], [1.441, 1.63, 7.732], [7.373, 2.01, 6.216], [2.531, 6.176, 7.746], [7.741, 3.559, 6.668], [5.068, 5.57, 8.026], [2.299, 7.861, 5.806], [6.284, 1.317, 8.488], [0.484, 3.553, 11.272], [1.361, 2.96, 10.057], [9.571, 8.55, 9.756], [9.477, 0.442, 16.302], [7.374, 0.979, 12.696], [8.574, 0.166, 7.758], [5.843, -0.279, 17.334], [7.752, 3.458, 8.323], [4.385, 9.88, 11.868], [6.837, 2.573, 9.367], [8.706, 3.284, 11.586], [8.115, 0.496, 11.384], [7.122, 0.737, 7.231], [2.515, 6.272, 6.129], [0.587, 4.054, 7.752], [10.054, 2.456, 12.085], [5.816, 2.96, 14.838], [3.38, 5.355, 10.177], [2.121, 0.061, 5.828], [1.067, 1.28, 6.163], [6.378, 7.368, 12.02], [4.037, 5.784, 5.652], [10.129, 0.573, 5.829], [2.752, 7.944, 10.322], [3.575, 5.255, 8.581], [0.416, 9.106, 7.253], [9.629, 4.344, 10.719], [7.108, 8.424, 6.832], [7.418, 9.967, 10.326], [5.492, 5.781, 6.466], [1.964, 9.177, 6.703], [9.609, 10.394, 11.588], [4.545, 0.636, 12.825], [1.657, 3.068, 8.468], [7.347, 8.009, 8.392], [1.857, 9.339, 17.198], [7.087, 7.066, 13.401], [6.373, 9.893, 6.673], [2.093, 2.548, 14.427], [9.526, 2.652, 14.941], [0.025, 9.309, 10.827], [0.985, 2.749, 5.454], [1.237, 5.369, 5.581], [8.11, 2.013, 10.461], [6.233, 7.219, 6.2], [6.572, 4.59, 6.14], [0.334, 4.105, 6.151], [8.541, 7.41, 16.257], [9.252, 3.426, 18.706], [2.33, 7.508, 22.61], [0.567, 2.575, 24.425], [4.079, 6.395, 22.897], [5.824, 4.988, 22.411], [2.451, 9.045, 18.684], [0.336, 8.726, 17.322], [7.583, -0.232, 24.362], [2.241, -0.189, 20.337], [4.075, 2.579, 24.424], [0.573, -0.234, 24.368], [4.072, 1.144, 22.899], [3.057, 9.126, 12.6], [0.579, 6.392, 22.904], [9.284, 4.812, 20.291], [7.571, 2.578, 24.421], [3.755, 3.73, 19.969], [0.815, 5.241, 15.164], [8.943, 8.493, 19.368], [9.572, 5.976, 18.565], [9.321, 3.727, 23.998], [0.709, 2.761, 17.017], [5.769, 4.682, 20.295], [2.317, -0.269, 22.413], [9.398, -0.372, 20.358], [4.155, 6.1, 20.81], [7.749, 2.067, 19.092], [2.321, 3.727, 23.998], [0.441, 7.487, 19.124], [5.823, 2.259, 22.603], [9.643, 9.144, 15.624], [4.071, 5.018, 24.365], [0.569, 1.141, 22.896], [4.085, 7.827, 24.425], [0.527, 1.415, 15.412], [0.597, 0.976, 20.79], [5.824, 3.728, 23.992], [7.578, 7.827, 24.423], [5.829, 7.511, 22.602], [2.411, 5.174, 20.306], [7.525, 6.094, 20.549], [9.322, 4.987, 22.418], [0.503, 2.266, 18.963], [4.699, 0.105, 18.368], [9.332, 8.98, 23.994], [9.332, 7.509, 22.61], [7.617, 3.618, 20.537], [4.173, 2.774, 17.077], [6.08, 8.564, 17.368], [0.584, 7.824, 24.431], [2.123, 6.328, 18.646], [4.141, 1.907, 19.063], [6.798, 7.79, 15.187], [7.574, 1.143, 22.892], [5.832, 8.977, 23.994], [9.54, 0.912, 18.835], [0.502, 6.263, 20.78], [5.826, -0.265, 22.411], [7.57, 5.02, 24.37], [7.579, 6.394, 22.898], [4.075, -0.232, 24.367], [2.32, 2.255, 22.613], [9.327, -0.266, 22.407], [2.315, 4.983, 22.415], [0.774, 3.831, 20.159], [2.06, 0.271, 16.472], [4.83, 8.015, 15.068], [5.614, 5.567, 18.45], [0.573, 5.016, 24.375], [2.33, 8.977, 23.999], [3.917, 0.905, 20.794], [9.321, 2.262, 22.605], [5.46, 0.15, 15.804], [5.558, 8.785, 11.979], [7.597, 1.302, 15.265], [5.634, 2.671, 12.586], [7.136, 0.648, 17.644], [9.59, 4.249, 16.534], [3.623, 9.908, 14.84], [3.625, 5.112, 15.732], [0.666, 8.97, 20.475], [7.568, 7.107, 18.427], [2.797, 6.516, 12.501], [7.507, 3.272, 16.811], [7.746, 0.846, 20.678], [7.559, 3.788, 12.499], [2.598, 8.335, 16.172], [2.307, 4.507, 14.242], [2.232, 1.283, 18.892], [5.332, 6.215, 11.611], [6.298, 5.822, 16.031], [5.579, 4.016, 16.6], [7.83, 9.487, 14.821], [4.066, 7.026, 17.104], [5.899, 2.937, 18.947]]}, "run_times": ["melt and quench of 2 cells with the learned potential PET-MAD, 64 runs (167 atoms): 3,577 to 6,317 s each on 4 vCPUs (AMD EPYC, Intel Xeon).", "r²SCAN relaxation in VASP, 128 runs (167 atoms): 1,064 to 16,756 s each on 16 vCPUs (AMD EPYC, Intel Xeon).", "HSE06 single point in VASP, 4 runs (167 atoms): 1,799 to 2,546 s each on 16 vCPUs (AMD EPYC)."]}